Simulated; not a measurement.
{"formula": "C14H26MgO20S2", "space_group": "P-1", "property": "refractive index and optical absorption", "method": {"name": "r²SCAN+rVV10 by independent particles, moved to HSE06's gap, without excitons, local fields, phonons or spin–orbit coupling", "program": "dft", "known_error": "In our tests on three crystals of molecules or rare-gas atoms the refractive index was 6 to 9% too high, partly because their relaxed cells are denser than the measured ones."}, "notes": ["Local fields, which are strong in a molecule or a molecular ion, would lower the index most along its bonds, and can halve the birefringence, though they hardly changed a carbonate's.", "The onsets rest on HSE06's gap, which is too narrow in such crystals, and leave out excitons, which lower a real edge and so take back much of that error, or reverse it. In our two tests, that gap lay 0.3 and 0.4 eV above the measured edge of absorption.", "Coordinates of k are in the reciprocal axes of the conventional cell.", "The remaining notes are on the crystal's structure and ground state.", "In a crystal of molecules, the gap in r²SCAN+rVV10 was typically 35 to 45% narrower than by G₀W₀ in our tests."], "caution": "Some of these results are doubtful; see the notes after them.", "structure": {"cell": {"a": 6.738, "b": 6.713, "c": 14.341, "alpha": 78.35, "beta": 77.04, "gamma": 70.46}, "sites": [["Mg", "1a", 0, 0, 0], ["H", "2i", 0.0101, 0.0145, 0.8083], ["H", "2i", 0.0547, 0.5937, 0.0971], ["H", "2i", 0.0762, 0.1747, 0.1366], ["H", "2i", 0.1362, 0.628, 0.7261], ["H", "2i", 0.1907, 0.2977, 0.9085], ["H", "2i", 0.2438, 0.7387, 0.3476], ["H", "2i", 0.3679, 0.1769, 0.442], ["H", "2i", 0.4014, 0.613, 0.5767], ["H", "2i", 0.378, 0.0659, 0.6748], ["H", "2i", 0.418, 0.8065, 0.9289], ["H", "2i", 0.4097, 0.8117, 0.0387], ["H", "2i", 0.493, 0.3946, 0.8248], ["H", "2i", 0.4985, 0.8433, 0.1709], ["C", "2i", 0.0512, 0.2277, 0.5224], ["C", "2i", 0.0835, 0.6683, 0.6567], ["C", "2i", 0.1212, 0.1694, 0.6164], ["C", "2i", 0.1338, 0.2742, 0.3485], ["C", "2i", 0.1684, 0.7125, 0.4827], ["C", "2i", 0.2002, 0.2226, 0.4373], ["C", "2i", 0.233, 0.6617, 0.573], ["O", "2i", -0.0063, 0.1768, 0.6939], ["O", "2i", -0.0038, 0.082, 0.1311], ["O", "2i", 0.0467, 0.2845, 0.9332], ["O", "2i", 0.2237, 0.3422, 0.1599], ["O", "2i", 0.3177, 0.7021, 0.4038], ["O", "2i", 0.3265, 0.8641, 0.9852], ["O", "2i", 0.329, 0.1087, 0.611], ["O", "2i", 0.4594, 0.3943, 0.2547], ["O", "2i", 0.4628, 0.0392, 0.243], ["O", "2i", 0.4585, 0.2729, 0.868], ["S", "2i", 0.3316, 0.2653, 0.2443]], "relaxed_in": "r²SCAN+rVV10", "starting_structure": "a measured one from the Crystallography Open Database"}, "values": {"refractive_index_at_long_wavelengths": 1.65, "electronic_permittivity": 2.73, "refractive_index_at_589_nm": 1.69, "refractive_index_at_589_nm_by_polarisation": {"at 4° from b": 1.5, "at 18° from a": 1.75, "at 23° from c": 1.8}, "birefringence_at_long_wavelengths": 0.27, "birefringence_at_589_nm": 0.309, "abbe_number": 24, "onset_of_direct_absorption_at_1_per_μm_eV": 4.21, "onset_above_band_gap_eV": 0.2, "onset_of_direct_absorption_at_10_per_μm_eV": 4.29, "direct_absorption_at_589_nm_per_μm": 0, "efficiency_of_an_ideal_solar_cell_0.5_μm_thick_by_direct_absorption_percent": 0.0}, "ground_state": {"method": "r²SCAN+rVV10", "program": "dft", "energy_above_hull_meV_per_atom": 102, "magnetic_order": "none"}, "notes_on_the_results": {"notes": ["Every transition is moved up by 0.82 eV, which makes the least direct gap 4.01 eV, as in HSE06. That is also its band gap.", "The transition across r²SCAN+rVV10's least direct gap, at the zone-boundary point k = (0.5, 0, 0), is forbidden or nearly so: its Kane energy 2|p|²/m is under 0.01 eV. The first transition at that point whose mean Kane energy is 1 eV or more lies 0.31 eV higher.", "Some polarisation reaches 1 per μm at 4.08 eV, but from 4.66 to 5.01 eV none does, and only at 5.28 eV do they all. The first polarisation lies at 16° from a and the last at 34° from a, 49° apart. In between, the strongest absorption falls back to 0.00 per μm, at 4.80 eV.", "Up to 11 eV, the mean ε₂, smoothed by 0.1 eV, has 5 peaks, of which the lowest in energy and the most prominent are 2.2 at 4.4 eV, 6.1 at 5.4 eV, 2.1 at 6.5 eV and 1.4 at 9.2 eV.", "A weaker band lies below the main absorption, and the onset at 1 per μm may be either's."]}, "run_times": {"this_property": ["HSE06 single point with band energies (63 atoms, 12 k-points, bands at 6 k-points): 48 s on 16 vCPUs (Intel Xeon).", "r²SCAN+rVV10 single point with independent-particle optics (63 atoms, 30 k-points, 259 bands, k·p interpolation between the k-points): 63 s on 16 vCPUs (Intel Xeon).", "r²SCAN+rVV10 single point with independent-particle optics (63 atoms, 30 k-points, 1 k-point for the optics, 87 empty bands): 54 s on 16 vCPUs (Intel Xeon).", "Together these used 44 vCPU-minutes."]}}